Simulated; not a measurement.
{"defect": "interstitial H", "place": "0.1 Å into the amorphous Si₃N₄ from interface 2, Si(111) under Si₃N₄", "stack": "Si₃N₄ on Si(111)", "series": ["interstitial H in a stack of Si₃N₄ on Si(111), by its depth at interface 2, Si(111) under Si₃N₄"], "model": "The clean cell has 280 atoms and is 11.5 × 13.3 Å in the plane. It repeats 15 Å of Si and 12 Å of amorphous Si₃N₄, with no vacuum. In the plane the Si has r²SCAN's lattice constant (a = 5.444 Å). The film is one small network of about 2.8 g/cm³, which stands in for the glass. 15% of its atoms are H, which its band edges and permittivity leave out. The channel's atoms with one, two and three bonds to N number 11, 0 and 0 at interface 1, and 11, 0 and 0 at interface 2. The cell has one twofold N atom and one fourfold N atom. The cell is one of 48 networks that were annealed by switching bonds under a model of springs, with 25 H atoms on chosen sorts of site. The learned potential PET-MAD relaxed the lowest, and r²SCAN chose among eight for a low energy, a clean gap, a small field in the channel and a usual density. The cell was aged until 47 anneals and pushes with PET-MAD proposed nothing that r²SCAN put 0.01 eV lower. r²SCAN then relaxed its atoms and its period. A real interface has many local structures, and this is only one.", "method": "Plane-wave PAW DFT in our DFT code, with waves that fade out about a cutoff of 510 eV and end at 561, the one k-point (¼, ¼, ¼) and 0.01 eV of Gaussian smearing. The meta-GGA r²SCAN and the screened hybrid HSE06 each relaxed all the atoms, at a fixed lattice. The learned potential PET-MAD, which knows no charge, relaxed 74 starts near this site and proposed 21 forms. Rough neutral single points, and then the relaxed states' orbitals, suggested which charges could be stable with the Fermi level between about -1.3 and 2.7 eV on HSE06's scale below. No charge past ±4 was tried, nor past ±2 in a cell that differs from the clean one only by an O atom or an added H. r²SCAN relaxed the likeliest forms, and some that were built by rule, with the charge +1, 0 or −1. In each charge that it held, it also relaxed any new form among the lowest two that another learned potential found from those forms and 32 or more distortions. That search had two rounds, whose starts and forms are counted together, repeats included. The second had more and other distortions, and handed up to twice as many forms to r²SCAN. HSE06 relaxed the lowest of them and further starts, with the charge +1, 0 or −1. Each charge's lowest state was then solved again, in every functional, with a free spin and a search for lower electronic states. A charge counts only if it stays at the defect. Its periodic images are removed by this study's own solution of Komsa and Pasquarello's model, with a Gaussian charge and a fitted dipole between layers of calculated permittivity, lined up at the far atoms. As a check, HSE06 relaxed each state again in a cell of twice the area, without that search. A layer's band edges are calculated apart, in the same functional on a k-mesh, and lined up by the potential at its inner atoms. They are the bulk material's, and lack a thin layer's confinement, though a monolayer's are those of the lone sheet. A crystal's have r²SCAN's shift from spin–orbit coupling, which nothing else has, and a glass's lie in the tails of its bands. No energy has vibrations or temperature.", "known_errors": "Against 10 measured levels of dangling bonds at Si and SiC under SiO₂, HSE06 was 0.58 eV off on average (28% of the gap). That failed our check, as it did no better between like cases than predicting no change. On Si its +1/0 levels were on average 0.31 eV too low (28%), and its 0/−1 levels 0.13 eV too high (12%). On SiC those of a C adatom over a second-layer C, which may not be the measured centre, were 2.01 eV too high (62%). Against 46 measured levels of main-group defects in bulk crystals, placed in the middle of such stacks' channels, HSE06 gave a value for 43, and was 0.13 eV off on average (7% of the gap). That missed our marks, but beat predicting no change between like cases. Against 24 measured levels of transition metals placed likewise, HSE06 was 0.18 eV off on average (13% of the gap). That passed our check. Against 9 measured levels in insulators, which are less surely assigned, HSE06 gave a value for 7, and was 0.54 eV off on average (8% of the insulator's calculated gap), mostly too low. That missed our marks, but beat predicting no change between like cases. Against 36 measured valence offsets at insulators, HSE06 was 0.73 eV off on average (36% of their size), mostly too low. That missed our marks, but beat predicting no change between like cases. HSE06's isotropic hyperfine couplings were a median of 22% from 9 measured ones. That missed our marks, but beat predicting no change between like cases. This stack's HSE06 barrier for holes from Si into amorphous Si₃N₄, as a mean over its interfaces, is 0.50 eV (26%) under the median of 5 laboratories' measurements. This stack's HSE06 barrier for electrons from the valence edge of Si into amorphous Si₃N₄, as a mean over its interfaces, is 0.13 eV (4%) under one laboratory's measurement. At the nitride's K centre (a dangling bond on Si with three N behind it), HSE06 had the neutral's spin on that Si, as measured, at 6 of 6 sites, and the measured negative U at 2 of 6 sites (with no value at 1). The mean of its two levels was 1.22 eV too low (27% of the gap). This is no independent check. A 4×4 k-mesh moved r²SCAN's formation energies of seven defects by up to 0.03 eV (about 1%) in a stack on Si that is 12 Å wide, and a Si vacancy's by 0.18 eV (about 5%) in one of 11 Å. The search for forms had one round unless the method says two, and it can miss a lower one, above all in a glass. After one round, a harder search put some charge over 0.1 eV lower in r²SCAN in 18 of 70 random defects, by 0.55 eV on average (19% of those formation energies) and up to 1.3. After two, a third round did so in 8 of 50 others, by 0.47 eV on average (23% of those formation energies) and up to 1.0. A state with fewer than two unpaired electrons had our DFT code's light search for lower electronic states, and its standard one lowered none of 180 such states. In 139 defects, VASP's r²SCAN levels on the same structures differed by 0.02 eV on average (0.8% of the first layer's HSE06 gap).", "notes": ["In charge +1 the atoms ended in different forms in HSE06 and r²SCAN, so part of their difference is one of structure.", "The defect may have further levels in its own layer's wider gap, since a charge whose orbital lies in the bands of Si can't be kept on it here."], "conventions": "Edges, levels and orbitals count from each functional's own valence edge of Si, where that layer comes nearest to the defect. A formation energy has the Fermi level there, and exchanges atoms with H₂ molecules. Atoms keep their numbers in the clean stack. The near atoms' places count from the defect's centre, with z across the layers. Each is at its periodic image nearest that, so a bond may cross the cell's edge. An IAO charge is an atom's charge in our DFT code's intrinsic atomic orbitals. A distortion includes any shift of whole layers against each other, which so small a cell can exaggerate.", "band_edges_eV": {"HSE06": {"Si": {"valence": 0.0, "conduction": 1.13}, "amorphous Si₃N₄": {"valence": -1.31, "conduction": 3.13}}, "HISS": {"Si": {"valence": 0.0, "conduction": 1.41}, "amorphous Si₃N₄": {"valence": -1.6, "conduction": 3.68}}, "TASK": {"Si": {"valence": 0.0, "conduction": 1.0}, "amorphous Si₃N₄": {"valence": -1.19, "conduction": 3.32}}, "r²SCAN": {"Si": {"valence": 0.0, "conduction": 0.76}, "amorphous Si₃N₄": {"valence": -0.97, "conduction": 2.58}}, "G₀W₀ from HSE06, in the bulk crystal, on HSE06's scale, with no like correction to the defect's levels": {"known_error": "G₀W₀'s edges aren't shown to be better than the hybrids'. It has no vertex terms or vibrations, its gap of Si is 1.41 eV, or 26% over the 1.12 measured at room temperature, and a start from r²SCAN made seven crystals' gaps 6 to 15% narrower.", "Si": {"valence": -0.55, "conduction": 0.86}}}, "lowest held charges as the Fermi level rises through the gap of Si": {"HSE06": ["+1", "0", "−1"], "HISS": ["+1", "0", "−1"], "TASK": ["+1", "0", "−1"], "r²SCAN": ["+1", "0", "−1"]}, "charge_transition_levels": [{"charges": "+1/0", "eV": {"HSE06": 0.62, "HISS": 0.68, "TASK": 0.25, "r²SCAN": 0.33}, "against Si": {"in the gap": ["HSE06", "HISS", "TASK", "r²SCAN"]}, "in_HSE06": {"both_charges_can_be_the_lowest": true, "mass_weighted_distortion_angstrom_root_u": 6.7, "note": "The two charges differ in their bonds, so the distortion and any relaxation energy include that rebonding, which may have a barrier.", "from the edges of Si, eV": {"over_valence": 0.62, "under_conduction": 0.5}, "from the edges of amorphous Si₃N₄, eV": {"over_valence": 1.93, "under_conduction": 2.51}, "at the fixed atoms of charge 0": {"vertical_level_eV": 0.07, "relaxation_energy_eV": 0.55}, "eV in a cell of twice the area": 0.62}}, {"charges": "0/−1", "eV": {"HSE06": 0.67, "HISS": 1.01, "TASK": 0.38, "r²SCAN": 0.4}, "against Si": {"in the gap": ["HSE06", "HISS", "TASK", "r²SCAN"]}, "in_HSE06": {"both_charges_can_be_the_lowest": true, "mass_weighted_distortion_angstrom_root_u": 3.6, "note": "The two charges differ in their bonds, so the distortion and any relaxation energy include that rebonding, which may have a barrier.", "from the edges of Si, eV": {"over_valence": 0.67, "under_conduction": 0.46}, "from the edges of amorphous Si₃N₄, eV": {"over_valence": 1.98, "under_conduction": 2.46}, "at the fixed atoms of charge 0": {"vertical_level_eV": 1.27, "relaxation_energy_eV": 0.6}, "eV in a cell of twice the area": 0.66}}], "U = E(q+1) + E(q−1) − 2E(q), in eV, by q": {"0": {"HSE06": 0.05, "HISS": 0.32, "TASK": 0.12, "r²SCAN": 0.07}}, "charge_states": [{"charge": "+1", "in_HSE06": {"net_spin_moment_mu_B": 0, "atoms": [{"atom": "H281", "bonds_angstrom": {"N161": 1.027}, "iao_charge": 0.29}], "new_bonds_angstrom": {"N161–H281": 1.03}, "largest_move_of_a_host_atom_angstrom": {"within 5 Å": 0.21, "beyond": 0.05}, "included_correction_for_periodic_images_eV": 0.1, "near_atoms_angstrom": {"Si7": [0.29, -1.31, 0.59], "Si24": [0.33, 1.03, 1.54], "N253": [0.58, -2.0, -1.06], "N236": [1.1, 1.05, -2.15], "H158": [-2.28, -0.46, -1.25], "Si10": [-1.44, 2.4, 0.85], "Si203": [-0.23, 2.19, -2.15], "N137": [-1.08, 2.79, -0.83], "Si16": [-1.7, -2.06, 1.67], "H122": [2.05, 2.74, -0.33], "Si12": [2.19, 2.41, 1.13], "N157": [-3.21, -0.8, -1.04], "N268": [-1.11, 1.09, -3.15], "Si21": [2.17, -2.15, 1.74], "Si11": [-3.52, -0.89, 0.71], "Si180": [0.39, 0.51, -3.7], "H281": [3.9, 1.18, -0.54], "N161": [3.98, 1.76, -1.39]}}, "change of HSE06's formation energy in a cell of twice the area, eV": 0.02, "higher_forms_without_the_electronic_search": {"r²SCAN": [{"eV_higher": 0.09, "net_spin_moment_mu_B": 0, "new_bonds_angstrom": {"N161–H281": 1.03}}, {"eV_higher": 0.22, "net_spin_moment_mu_B": 0, "new_bonds_angstrom": {"Si3–H281": 1.65, "Si20–H281": 1.62}, "broken_bonds_angstrom": {"Si3–Si20": 3.26}}, {"eV_higher": 0.28, "net_spin_moment_mu_B": 0, "new_bonds_angstrom": {"N249–H281": 1.03}}, {"eV_higher": 0.57, "net_spin_moment_mu_B": 0, "new_bonds_angstrom": {"Si3–H281": 1.61, "Si21–H281": 1.61}, "broken_bonds_angstrom": {"Si3–Si21": 3.08}}]}}, {"charge": "0", "formation_energy_eV": {"HSE06": 0.63, "HISS": 0.53, "r²SCAN": 0.59}, "in_HSE06": {"net_spin_moment_mu_B": 1, "atoms": [{"atom": "H281", "bonds_angstrom": {"Si7": 1.492}, "iao_charge": -0.13}, {"atom": "Si24", "bonds_angstrom": {"Si36": 2.289, "Si12": 2.31, "Si10": 2.316}, "bond_angles_degrees": [106.2, 112.0, 116.5], "iao_charge": -0.07, "iao_charge_in_the_clean_stack": -0.09}, {"atom": "Si7", "bonds_angstrom": {"H281": 1.492, "N253": 1.759, "Si16": 2.376, "Si21": 2.39}, "bond_angles_degrees": [100.4, 104.7, 106.3, 106.6, 118.4, 121.3], "iao_charge": 0.55, "iao_charge_in_the_clean_stack": 0.45}], "new_bonds_angstrom": {"Si7–H281": 1.49}, "broken_bonds_angstrom": {"Si7–Si24": 3.26}, "largest_move_of_a_host_atom_angstrom": {"within 5 Å": 0.56, "beyond": 0.19}, "hirshfeld_spins": {"Si24": 0.44}, "hyperfine_couplings_MHz": [{"atom": "Si24", "isotope": "Si-29", "isotropic": -260.2, "principal_values": [-383.2, -199.5, -197.9]}, {"atom": "Si7", "isotope": "Si-29", "isotropic": -110.4, "principal_values": [-114.7, -109.0, -107.4]}, {"atom": "H281", "isotope": "H-1", "isotropic": 41.2, "principal_values": [33.8, 37.0, 52.8]}, {"atom": "Si46", "isotope": "Si-29", "isotropic": -35.7, "principal_values": [-46.5, -31.1, -29.6]}], "included_correction_for_periodic_images_eV": 0.0, "near_atoms_angstrom": {"H281": [0.0, 0.0, 0.0], "Si7": [0.18, -1.44, 0.37], "Si24": [0.35, 1.43, 1.91], "N253": [0.55, -2.24, -1.15], "H158": [-2.27, -0.46, -1.25], "N236": [1.14, 1.02, -2.15], "Si10": [-1.46, 2.46, 0.9], "Si203": [-0.2, 2.14, -2.13], "N137": [-1.03, 2.76, -0.79], "Si16": [-1.73, -2.04, 1.65], "Si21": [2.09, -2.05, 1.66], "H122": [1.93, 2.78, -0.31], "N157": [-3.21, -0.8, -1.04], "N268": [-1.08, 1.05, -3.13], "Si12": [2.23, 2.52, 1.13], "Si11": [-3.55, -0.87, 0.69], "Si180": [0.44, 0.47, -3.67], "Si36": [0.31, 1.32, 4.2]}}, "change of HSE06's formation energy in a cell of twice the area, eV": 0.02, "higher_forms_without_the_electronic_search": {"r²SCAN": [{"eV_higher": 0.58, "net_spin_moment_mu_B": 1, "new_bonds_angstrom": {"Si3–H281": 1.58, "Si20–H281": 1.76}, "broken_bonds_angstrom": {"Si3–Si20": 3.31}}, {"eV_higher": 0.73, "net_spin_moment_mu_B": 1, "new_bonds_angstrom": {"N249–H281": 1.02}, "broken_bonds_angstrom": {"Si3–N249": 3.08}}]}}, {"charge": "−1", "formation_energy_eV": {"HSE06": 1.3, "HISS": 1.53, "r²SCAN": 0.99}, "in_HSE06": {"net_spin_moment_mu_B": 0, "atoms": [{"atom": "H281", "bonds_angstrom": {"Si7": 1.521}, "iao_charge": -0.2}], "new_bonds_angstrom": {"Si7–H281": 1.52}, "largest_move_of_a_host_atom_angstrom": {"within 5 Å": 0.34, "beyond": 0.12}, "included_correction_for_periodic_images_eV": 0.09, "near_atoms_angstrom": {"H281": [-0.7, -0.18, -0.49], "Si7": [0.11, -1.14, 0.36], "Si24": [0.34, 1.06, 1.69], "N253": [0.58, -2.13, -1.11], "H158": [-2.26, -0.57, -1.18], "N236": [1.15, 1.04, -2.14], "Si10": [-1.41, 2.4, 0.9], "Si203": [-0.2, 2.16, -2.12], "N137": [-1.05, 2.76, -0.8], "Si16": [-1.69, -2.0, 1.67], "Si21": [2.05, -2.08, 1.62], "H122": [1.95, 2.77, -0.32], "Si12": [2.16, 2.44, 1.13], "N157": [-3.23, -0.83, -1.02], "N268": [-1.07, 1.08, -3.15], "Si180": [0.45, 0.49, -3.67], "Si11": [-3.55, -0.89, 0.72]}}, "change of HSE06's formation energy in a cell of twice the area, eV": 0.0, "higher_forms_without_the_electronic_search": {"r²SCAN": [{"eV_higher": 1.04, "net_spin_moment_mu_B": 0, "new_bonds_angstrom": {"Si3–H281": 1.56}}, {"eV_higher": 1.19, "net_spin_moment_mu_B": 0, "new_bonds_angstrom": {"N249–H281": 1.02}, "broken_bonds_angstrom": {"Si3–N249": 3.39}}, {"eV_higher": 1.52, "net_spin_moment_mu_B": 0, "new_bonds_angstrom": {"Si24–H281": 1.61}}]}}], "agreement_of_the_functionals": {"formation_energies_of_one_sign": "2 of 3"}, "run_times": ["r²SCAN relaxation in our DFT code, 28 runs (280 to 281 atoms): 68 to 955 s each on 16 vCPUs (AMD EPYC, Intel Xeon).", "search of the defect's forms with the learned potential PET-MAD, 2 runs (281 atoms): 389 to 637 s each on 16 vCPUs (AMD EPYC).", "r²SCAN single point with a search for lower states in our DFT code, 4 runs (280 to 281 atoms): 100 to 259 s each on 16 vCPUs (AMD EPYC, Intel Xeon).", "r²SCAN rough single points on the proposed forms in our DFT code, 5 runs (281 atoms): 58 to 122 s each on 16 vCPUs (AMD EPYC, AMD EPYC 9755, Intel Xeon).", "relaxations with a learned potential, and not DFT, 6 runs (281 atoms): 9 to 16 s each on one shared H100.", "HSE06 relaxation in our DFT code, 5 runs (280 to 281 atoms): 313 to 696 s each on 16 vCPUs (AMD EPYC, Intel Xeon, Intel Xeon 6975P-C).", "HSE06 single point with a search for lower states in our DFT code (280 atoms): 31 s on one H200.", "HSE06 single point with a search for lower states in our DFT code, 5 runs (281 atoms): 506 to 1,617 s each on 32 vCPUs (AMD EPYC, Intel Xeon).", "HISS single point with a search for lower states in our DFT code, 3 runs (281 atoms): 540 to 670 s each on 32 vCPUs (AMD EPYC).", "HISS single point with a search for lower states in our DFT code (280 atoms): 64 s on one H200.", "TASK single point with a search for lower states in our DFT code, 4 runs (280 to 281 atoms): 109 to 300 s each on 16 vCPUs (AMD EPYC, Intel Xeon).", "HSE06 relaxation in our DFT code (560 atoms): 37 s on one H200.", "HSE06 relaxation in our DFT code, 3 runs (561 atoms): 44 to 71 s each on one H100."]}